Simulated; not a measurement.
{"formula": "SrRhZnGa", "space_group": "R3m", "property": "orbital make-up of the electronic states", "method": {"name": "r²SCAN, with Löwdin's projections of the states", "program": "our DFT code", "known_error": "In our tests on 61 crystals, our DFT code and VASP agreed within 0.05 eV on a centre and 1 point on a share nine times in ten, but another choice of orbitals often changes a share by 10 to 60% of itself, and typically moves a centre by 0.1 eV, or by 0.3 for an early metal's d and 0.7 for a metal's p."}, "notes": ["Our DFT code projects the states on free atoms' orbitals, made orthogonal by Löwdin's method, and our own script averages over energy, so counts and shares are approximate.", "A shell's centre is the mean energy of the middle 80% of its filled states, over all its element's atoms, and its marks are the means around their 10% and 90% points. Its count includes its share of the bonds, so a formally empty shell has one too.", "In our tests against measurement (in arXiv:1505.05245 and arXiv:2007.11150), r²SCAN put the d states of Zn and Cd 1.6 to 3.2 eV too high.", "Energies are from the Fermi level, and states are counted down to −12 eV, or −17 for Zn 3d, Ga 4s and Ga 4p. A shell may have gaps between its marks, so its centre is a mean and needn't be a level. Weight in a distant band can pull a mark far out, and the centre too.", "Densities of states are of both spins, and are converged to about 5%, except beside narrow peaks and in dips. Those at the Fermi level are averaged over about 0.1 eV, so beside a steep edge they take in its tail.", "The rest of the states lies in shells that aren't named, such as most elements' outer s, or in no orbital, as between the atoms. Most metals' empty p shells aren't projected on, so their neighbours' counts and shares take in part of that weight.", "The empty d shell of Sr is projected on for the shares, and not for the counts.", "The d shell of Sr is wide enough to take in part of the neighbours' states, so its weight at the Fermi level can be too high."], "values": {"filled_shells": {"Rh 4d": {"electrons_per_atom": 8.7, "centre_eV": -2.24, "lower_mark_eV": -4.0, "upper_mark_eV": -1.1}, "Zn 3d": {"electrons_per_atom": 10.0, "centre_eV": -7.5, "lower_mark_eV": -7.7, "upper_mark_eV": -7.2}, "Ga 4s": {"electrons_per_atom": 1.4, "centre_eV": -6.84, "lower_mark_eV": -8.6, "upper_mark_eV": -2.7}, "Ga 4p": {"electrons_per_atom": 2.8, "centre_eV": -2.77, "lower_mark_eV": -5.8, "upper_mark_eV": -0.4}}, "states_at_the_fermi_level_per_eV_per_atom": 0.45, "mean_states_per_eV_per_atom_in_ranges_from_the_fermi_level": {"−1.5 to 0 eV": 0.48, "−0.3 to 0 eV": 0.49, "0 to 0.3 eV": 0.5, "0 to 1.5 eV": 0.51}, "shares_at_the_fermi_level_percent": {"Ga 4p": 31, "Rh 4d": 24, "Sr 4d": 20, "Ga 4s": 2, "Zn 3d": 1, "the rest": 23}, "states_at_the_fermi_level_per_eV_per_atom_of_its_element": {"Sr 4d": 0.36, "Rh 4d": 0.43, "Zn 3d": 0.011, "Ga 4s": 0.035, "Ga 4p": 0.56}}, "structure": {"cell": {"a": 4.341, "c": 16.353}, "sites": [["Sr", "3a", 0, 0, 0], ["Rh", "3a", 0, 0, 0.1885], ["Zn", "3a", 0, 0, 0.8108], ["Ga", "3a", 0, 0, 0.5241]], "relaxed_in": "r²SCAN", "starting_structure": "a calculated one from the Alexandria database"}, "ground_state": {"method": "r²SCAN", "program": "our DFT code", "energy_above_hull_meV_per_atom": 61, "magnetic_order": "none"}, "notes_on_the_results": {"notes": ["Within 1.5 eV of the Fermi level the density of states, per eV and atom and averaged over about 0.1 eV, is highest (0.64) at −0.70 eV. Within 1.5 eV of the Fermi level it is lowest (0.34) at −1.45 eV."]}, "run_times": {"this_property": ["Our DFT code, r²SCAN single point with density of states, 2 runs (4 atoms, 10×10×10 k-mesh, 18×18×18 k-mesh for the density of states): 20 to 21 s each on 16 vCPUs (AMD EPYC).", "Of these, the runs added for the analysis of the shells (methods run: r²SCAN) used 5.6 vCPU-minutes.", "Of these, the runs added for the analysis of the Fermi level (methods run: r²SCAN) used 5.3 vCPU-minutes.", "A calculation may also rest on runs that weren't added for it."]}}